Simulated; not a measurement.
{"formula": "SnP2S6", "space_group": "R3", "property": "relaxed structure and ground state", "method": {"name": "vdW-DF2", "program": "VASP 6.6.1", "in_general": "The crystal is relaxed with density functional theory in VASP, a plane-wave PAW code, using vdW-DF2, a nonlocal van der Waals functional, with spin. DFT starts from a learned potential's guess (PET-MAD or PET-OMat) where that lies near the starting structure, and from the starting structure too where the guess goes far. A few collinear magnetic orders are tried wherever a moment survives, and the relaxation keeps the starting symmetry unless such an order lowers it. All this is at 0 K, for perfectly ordered crystals, without zero-point energy, spin–orbit coupling or a Hubbard U. VASP gives the energies, forces and stresses, and our own optimiser moves the atoms and the cell, with the stress corrected for the finite cutoff."}, "structure": {"cell": {"a": 6.254, "c": 20.222}, "sites": [["Sn", "3a", 0, 0, 0], ["P", "3a", 0, 0, 0.2757], ["P", "3a", 0, 0, 0.3898], ["S", "9b", 0.0183, 0.3449, 0.0847], ["S", "9b", 0.0201, 0.6778, 0.9145]], "relaxed_in": "vdW-DF2", "starting_structure": "a calculated one from the Materials Project", "before_relaxation": {"space_group": "R3", "cell": {"a": 6.059, "c": 20.255}, "sites": [["Sn", "3a", 0, 0, 0], ["P", "3a", 0, 0, 0.2782], ["P", "3a", 0, 0, 0.3877], ["S", "9b", 0.0183, 0.3397, 0.0816], ["S", "9b", 0.0191, 0.6808, 0.9179]]}}, "values": {"volume_Å3_per_atom": 25.37, "density_g_per_cm3": 2.71, "formation_energy_eV_per_atom": -0.261, "band_gap_eV": 0.68, "least_direct_gap_eV": 0.97, "magnetic_order": "none"}, "notes_on_the_results": {"notes": ["Relaxed SnP₂S₆: space group R3, 9 atoms in the primitive cell, 25.37 Å³ per atom, 2.71 g/cm³", "Neighbours: Sn has 6 S at 2.71 Å [SnS₆ octahedron, angles 84 to 99°]. P1 has 3 S at 2.07 Å and 1 P at 2.31 Å. P2 has 3 S at 2.07 Å and 1 P at 2.31 Å. S1 has 1 P at 2.07 Å and 1 Sn at 2.71 Å (P–S–Sn 104°). S2 has 1 P at 2.07 Å and 1 Sn at 2.71 Å (P–S–Sn 104°).", "The strongest bonds, judged by their lengths, form layers, and the shortest contact between those is S–S at 3.87 Å.", "Formation energy: −0.261 eV per atom, from grey Sn (space group Fd-3m), black P (space group Cmce; measured enthalpies usually start from red P or else from white P, which lies higher) and orthorhombic S₈ (space group Fddd).", "Magnetism: no moments survive from a start with parallel spins.", "Band gap (vdW-DF2): 0.68 eV, indirect, from a point near k = (0.67, −0.33, 0.17) to Γ. The least direct gap is 0.97 eV, at a point near k = (0.65, −0.33, 0.16). Here k is in the reciprocal axes of the conventional cell."]}, "run_times": {"this_calculation": ["VASP, vdW-DF2 single point (9 atoms, 25 k-points, spin-polarised, light settings): 28 s on 16 vCPUs (AMD EPYC).", "The learned potential PET-OMat, finite-difference Hessian to precondition DFT's relaxation, 2 runs (9 atoms): 8 to 9 s each on 4 vCPUs (Intel Xeon).", "VASP, vdW-DF2 relaxation, 2 runs (9 atoms): 2.0 min (100 k-points, 3 steps) and 2.1 min (50 k-points, 5 steps) on 16 vCPUs (AMD EPYC).", "VASP, vdW-DF2 single point with band energies (9 atoms, 100 k-points, bands at 162 k-points): 1.9 min on 16 vCPUs (AMD EPYC).", "Together these used 1.8 vCPU-hours."]}}